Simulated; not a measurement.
{"formula": "C11H11BrO2S", "space_group": "P-1", "property": "orbital make-up of the electronic states", "method": {"name": "r²SCAN+rVV10, with Löwdin's projections of the states", "program": "our DFT code", "known_error": "In our tests on 61 crystals, our DFT code and VASP agreed within 0.05 eV on a centre and 1 point on a share nine times in ten, but another choice of orbitals often changes a share by 10 to 60% of itself, and typically moves a centre by 0.1 eV, or by 0.3 for an early metal's d and 0.7 for a metal's p."}, "notes": ["Our DFT code projects the states on free atoms' orbitals, made orthogonal by Löwdin's method, and our own script averages over energy, so counts and shares are approximate.", "A shell's centre is the mean energy of the middle 80% of its filled states, over all its element's atoms, and its marks are the means around their 10% and 90% points. Its count includes its share of the bonds, so a formally empty shell has one too.", "Energies are from the valence-band top, and states are counted down to −12 eV. A shell may have gaps between its marks, so its centre is a mean and needn't be a level. Weight in a distant band can pull a mark far out, and the centre too.", "The shares of the highest filled and the lowest empty state are means over any states that are degenerate with them. Those within 0.3 eV can differ, since a flatter band nearby can outweigh that state.", "The rest of the states lies in shells that aren't named, such as most elements' outer s, or in no orbital, as between the atoms.", "These states are calculated without spin–orbit coupling, which would split Br 4p.", "The remaining notes are on the crystal's structure and ground state.", "In a crystal of molecules, the gap in r²SCAN+rVV10 was typically 35 to 45% narrower than by G₀W₀ in our tests."], "caution": "Some of these results are doubtful; see the notes after them.", "structure": {"cell": {"a": 4.835, "b": 9.675, "c": 12.587, "alpha": 105.65, "beta": 96.92, "gamma": 101.46}, "sites": [["C", "2i", -0.0021, 0.2062, 0.3047], ["C", "2i", -0.0084, 0.073, 0.2259], ["C", "2i", 0.0549, 0.2542, 0.6408], ["C", "2i", 0.0915, 0.1967, 0.5242], ["C", "2i", 0.0998, 0.7694, 0.2843], ["C", "2i", 0.1568, 0.3401, 0.2992], ["C", "2i", 0.152, 0.0737, 0.1417], ["C", "2i", 0.2814, 0.3416, 0.6038], ["C", "2i", 0.3117, 0.3388, 0.2133], ["C", "2i", 0.3154, 0.2063, 0.1346], ["C", "2i", 0.4952, 0.2085, 0.046], ["H", "2i", 0.1368, 0.0294, 0.7688], ["H", "2i", 0.1595, 0.4425, 0.3619], ["H", "2i", 0.1492, -0.0301, 0.0806], ["H", "2i", 0.1844, 0.1021, 0.4987], ["H", "2i", 0.2507, 0.4437, 0.589], ["H", "2i", 0.2801, 0.8628, 0.2983], ["H", "2i", 0.28, 0.7807, 0.9193], ["H", "2i", 0.435, 0.4419, 0.207], ["H", "2i", 0.4244, 0.1074, 0.9753], ["H", "2i", 0.5022, 0.3392, 0.6296], ["H", "2i", 0.5108, 0.6973, 0.9854], ["O", "2i", 0.2559, 0.6569, 0.5414], ["O", "2i", 0.3961, 0.9332, 0.6107], ["S", "2i", 0.1776, 0.796, 0.5812], ["Br", "2i", 0.0132, 0.639, 0.1347]], "relaxed_in": "r²SCAN+rVV10", "starting_structure": "a measured one from the Crystallography Open Database"}, "values": {"filled_shells": {"C 2p": {"electrons_per_atom": 2.9, "centre_eV": -4.15, "lower_mark_eV": -8.6, "upper_mark_eV": -0.7}, "H 1s": {"electrons_per_atom": 0.7, "centre_eV": -5.37, "lower_mark_eV": -9.6, "upper_mark_eV": -2.3}, "O 2p": {"electrons_per_atom": 4.8, "centre_eV": -2.99, "lower_mark_eV": -6.5, "upper_mark_eV": -1.3}, "S 3p": {"electrons_per_atom": 1.8, "centre_eV": -6.89, "lower_mark_eV": -10.6, "upper_mark_eV": -3.9}, "Br 4p": {"electrons_per_atom": 5.0, "centre_eV": -1.96, "lower_mark_eV": -5.2, "upper_mark_eV": -0.4}}, "shares_within_0.3_eV_of_the_valence_band_top_percent": {"C 2p": 65, "Br 4p": 27, "H 1s": 4, "O 2p": 2, "the rest": 1}, "shares_within_0.3_eV_of_the_conduction_band_bottom_percent": {"C 2p": 74, "H 1s": 5, "S 3p": 5, "Br 4p": 4, "O 2p": 2, "the rest": 10}, "shares_of_the_highest_filled_state_percent": {"C 2p": 72, "Br 4p": 21, "H 1s": 4, "O 2p": 1, "the rest": 1}, "shares_of_the_lowest_empty_state_percent": {"C 2p": 75, "H 1s": 7, "S 3p": 5, "Br 4p": 3, "O 2p": 2, "the rest": 9}}, "ground_state": {"method": "r²SCAN+rVV10", "program": "our DFT code", "energy_above_hull_meV_per_atom": 274, "magnetic_order": "none"}, "notes_on_the_results": {"notes": ["What a shell has below the lowest energy that is counted, as in the 2s bands of N, O and F, is left out, so its count can be short. That limit may run through a band here, so the marks and centres of S 3p may depend on it.", "The remaining notes are on the crystal's structure and ground state.", "Its volume ends 5% smaller than in the measured structure from which it began. The calculation leaves out thermal and zero-point expansion."]}, "run_times": {"this_property": ["Our DFT code, r²SCAN+rVV10 single point with density of states (52 atoms, 54 k-points, 360-point k-mesh for the density of states): 2.5 min on 16 vCPUs (Intel Xeon)."]}}